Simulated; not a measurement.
{"formula": "CaTi2O5", "space_group": "Pbam", "property": "point defect", "of": {"defect": "F on O's site", "site": ["O", "4f", 0, 0.5, 0.2871]}, "method": {"name": "HSE06 supercell at one k-point, with the atoms held where r²SCAN left them after a search in PBEsol, and corrected for its size", "program": "VASP 6.6.1, with our DFT code for the band gap and the permittivities, and pydefect 0.10.1 for the correction"}, "notes": ["Only the nearest neighbours are listed, so longer bonds may be left out.", "In such a compound of Ti, HSE06's gap may be too wide as well as too narrow, and the levels' depths err with it.", "The remaining notes are on the crystal's structure and ground state.", "In a wide-gap oxide of Ti, V, Nb, Ta, Mo or W, the gap in r²SCAN is typically 0 to 15% below the measured edge of absorption, by our tests."], "caution": "Some of these results are doubtful; see the notes after them.", "values": {"host_band_gap_eV": 4.29, "stable_charges": null, "transition_levels": [{"charges": "+1/0", "above_valence_band_eV": null, "below_conduction_band_eV": null}]}, "structure": {"cell": {"a": 7.559, "b": 8.531, "c": 5.854}, "sites": [["Ca", "4g", 0.1362, 0.3353, 0], ["Ti", "4e", 0, 0, 0.2407], ["Ti", "4h", 0.1152, 0.6424, 0.5], ["O", "4f", 0, 0.5, 0.2871], ["O", "4g", 0.1566, 0.0564, 0], ["O", "4h", 0.1585, 0.0742, 0.5], ["O", "8i", 0.1046, 0.7946, 0.2606]], "relaxed_in": "r²SCAN", "starting_structure": "a guess, made by putting other elements into another crystal's structure, and relaxing or resizing it with learned potentials"}, "ground_state": {"method": "r²SCAN", "program": "our DFT code", "energy_above_hull_meV_per_atom": 0, "magnetic_order": "none"}, "notes_on_the_results": {"notes": ["Charges from +1 to −1 were calculated, in a supercell of 64 atoms whose images lie 9.6 Å apart. There, at one mean-value k-point, away from Γ, VASP relaxed eleven defect structures with PBEsol, and then, with r²SCAN, the best at each charge that the defect held. A relaxation stops, often at its first step in the second functional, once it is predicted to gain under 4 meV more in the first or 8 meV in the second, and that gain is counted. One that runs out of steps may have up to 50 meV left. The size correction (after Kumagai and Oba) uses a static permittivity of 15 to 44 by axis. Of three sites it is on the one that is lowest at a charge of +1, by 0.46 and 0.84 eV in PBEsol. Its other charges were started only there, and on another site its levels may differ. Of the four sites that O has, only three were calculated.", "VASP then ran HSE06 on two of the defect's structures and on the perfect cell, with the atoms held. Those are the states that were stable in r²SCAN or might become so, and the hybrid hasn't tested any other charge. The valence-band top is the perfect cell's highest level, moved by r²SCAN's step from its k-point to the true top, and the gap of 4.3 eV is HSE06's by our DFT code.", "The study in r²SCAN has these doubts. An electron traps itself beside it by 0.54 eV, and in the perfect crystal by 0.43 eV, so the defect hardly binds it, and the energy and levels at a charge of 0 aren't counted. The hybrid ran only on its structures, so a level beside a charge of 0 isn't settled here either.", "As the Fermi level rises through the gap, the defect's charge seems to go from +1 to 0. (+1/0) isn't settled, and came out 3.82 eV above the valence-band top and 0.47 eV below the conduction-band bottom. No negative state was found to be stable in the gap (but no starting structure put a second electron into the first one's distortion).", "Counting from the valence-band top, the study from r²SCAN's energies, in the same gap, has (+1/0) at 3.75 eV. That study's energy at a charge of 0 isn't plain r²SCAN's, whose self-interaction tends to spread a carrier. The trapped electron's energy is taken from its orbital, as calculated in the same structure without that carrier. Not all of that study's levels are settled.", "At a charge of +1, it has 2 Ti at 2.18 Å, 2 Ca at 2.40 Å and 3 O at 2.49 to 2.58 Å, where O had 2 Ti at 1.95 Å, 2 Ca at 2.42 Å and 3 O at 2.49 to 2.64 Å. At a charge of 0, with one unpaired electron and 73% of the atoms' spin on two Ti, it has 2 Ti at 2.17 Å, 2 Ca at 2.40 Å and 3 O at 2.49 to 2.58 Å, where O had 2 Ti at 1.95 Å, 2 Ca at 2.42 Å and 3 O at 2.49 to 2.64 Å.", "At a charge of 0 a carrier has a wide orbital, which in so small a cell gains up to 0.17 eV too much by exchange with itself, so it may be bound that much less. With self-interaction taken out, the study in r²SCAN traps an electron 0.54 eV from the conduction-band bottom, at a charge of 0. Methods can differ by half an eV or more on such a carrier, even on one structure.", "At a charge of −1 the extra electrons spread widely from each of the search's usual starting structures that settled in PBEsol, whose conduction band lies too low. So three distorted starting structures were relaxed again at a k-point where that band lies 0.25 eV higher. None gave a settled structure with those electrons localised in the gap. A DX centre isn't ruled out."], "on_the_method": {"known_error": "Twenty donors' levels were 0.13 eV from measured ones on average, but the eight deeper than 0.1 eV were 0.3 off and the worst 1.2."}}, "run_times": {"this_property": ["Our DFT code, r²SCAN single point (32 atoms, 24 k-points): 18 s on 4 vCPUs (AMD EPYC).", "Our DFT code, HSE06 single point with band energies (32 atoms, 16 k-points, bands at 4 k-points): 3.1 min on 16 vCPUs (AMD EPYC).", "Our DFT code, r²SCAN single point with band energies (32 atoms, 54 k-points, bands at 4 k-points): 24 s on 4 vCPUs (AMD EPYC).", "Our DFT code, r²SCAN DFPT Γ-point phonons, permittivity and Born charges with their ground state (32 atoms, 24 k-points, further k-points of its own for the field's response): 92 s on 16 vCPUs (AMD EPYC).", "pydefect, finite-size charge corrections, 14 runs: 2 to 3 s each on 4 vCPUs, summing to 33 s.", "Its runs, timed or not, include those on the perfect crystal, and the semilocal search for the defect's structures."]}}